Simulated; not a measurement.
{"formula": "Zr2Co", "space_group": "C2/m", "property": "magnetic ground state among collinear orders", "method": {"name": "r²SCAN", "program": "dft", "known_error": "On metals of V to Ni other than oxides and halides in our tests, it told rightly whether a magnet has a net moment or is an antiferromagnet in 82 of 96, made strong magnets' net moments 14% too large on average, and gave moments to 13 of 22 that have no magnetic order. Its competing phases and elements may have used any of our builds. Put on one zero, their energies agreed within 0.13 meV per atom in nine of ten, but about one magnetic run in fifty ended in another state."}, "notes": ["r²SCAN puts the magnetic metals Cr, Fe and Co too low in energy beside many of their compounds, so one that has been made can seem unstable, most of all where that element is among its competing phases."], "structure": {"cell": {"a": 11.094, "b": 3.345, "c": 7.46, "beta": 125.81}, "sites": [["Zr", "4i", 0.0874, 0, 0.3747], ["Zr", "4i", 0.334, 0, 0.9223], ["Co", "4i", 0.3631, 0, 0.3243]], "relaxed_in": "r²SCAN", "starting_structure": "a calculated one from the Alexandria database"}, "values": {"magnetic_order": "none", "kind_of_order_is_decided_in_this_method": true, "net_moment_μB_per_formula_unit": 0.0}, "ground_state": {"method": "r²SCAN", "program": "dft", "energy_above_hull_meV_per_atom": 55}, "notes_on_the_results": {"notes": ["No lower state came from starting with parallel or opposed spins."]}}